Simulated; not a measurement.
{"formula": "CaCuO2", "space_group": "P4/mmm", "property": "surface energy and band edges", "of": {"face": "(0 0 1)", "termination": "half a plane of CuO2, with Ca at 1.58 Å beneath it as cut"}, "method": {"name": "r²SCAN on a slab, with HSE06 for the band edges that are marked so", "program": "dft", "known_error": "Magnets with a gap are untested, and on ten faces of other crystals ionisation energies were on average 0.8 eV too low in r²SCAN and 0.4 eV off in HSE06, and up to 1.7 and 1.1 too low."}, "notes": ["The slab was started in the crystal's magnetic order, and no other was tried at the face.", "The moments are sizes, for each element's outermost atoms, however deep those lie. Each is within a sphere whose radius is about 0.4 of its atom's shortest bond, so a change in that bond at the face changes the value by that alone.", "The cut leaves half of one plane on each side, and a face that ends in a whole plane can have very different values.", "The cut breaks 27.2 Ca–O (2.49 Å) and 13.6 Cu–O (1.92 Å) bonds per nm², for the two new faces together.", "The slab's atoms weren't shaken in DFT, so any distortion that orders the orbitals at the face may have been missed. In our tests with a U on six faces whose ions have a choice of orbitals, shaking lowered two surface energies, by 12 and 23%.", "The slab is bare and stoichiometric. A learned potential (PET-OMat) chose its cut and starting positions, from which r²SCAN relaxed it, with its middle held. A reconstruction may have been missed.", "The remaining notes are on the crystal's structure and ground state.", "A non-collinear magnetic order, of which none was calculated, may be lower.", "r²SCAN can choose the wrong magnetic order, or give one to a crystal that really has none."], "caution": "The crystal's structure or ground state is in some doubt; see the notes after the results.", "structure": {"cell": {"a": 3.833, "c": 3.165}, "sites": [["Ca", "1a", 0, 0, 0], ["Cu", "1d", 0.5, 0.5, 0.5], ["O", "2e", 0, 0.5, 0.5]], "relaxed_in": "r²SCAN", "starting_structure": "a calculated one from the Materials Project", "slab": {"atoms": 48, "thickness_A": 19.0, "surface_cell": {"a": 5.42, "b": 5.42, "gamma": 90.0}}}, "values": {"surface_energy_J_per_m2": 1.37, "ionisation_energy_eV": 5.67, "electron_affinity_eV": 5.47, "ionisation_energy_hse06_eV": 6.54, "electron_affinity_hse06_eV": 4.16, "gap_at_face_eV": 0.2, "tensile_surface_stress_averaged_over_directions_N_per_m": -0.1, "outer_atoms_move_out_from_slab_middle_A": {"Cu": -0.02, "O": -0.33}, "moment_within_spheres_of_topmost_atoms_μB": {"Cu": 0.43}, "their_moment_within_spheres_in_the_crystal_μB": {"Cu": 0.47}}, "ground_state": {"method": "r²SCAN", "program": "dft", "energy_above_hull_meV_per_atom": 8, "magnetic_order": "antiferromagnetic"}, "notes_on_the_results": {"notes": ["Another cut of this face gives 1.36 J/m².", "The remaining notes are on the crystal's structure and ground state.", "Learned potentials relaxed some other structures of this formula and put them higher, and DFT didn't calculate them, so one may still be lower.", "Without a U, the gap in r²SCAN of a compound with moments on an open d shell can be several times too narrow."]}, "run_times": {"this_property": ["The learned potential PET-OMat, first guess at the structure, which DFT may not use (8 atoms): 8 s on 4 vCPUs (AMD EPYC).", "The learned potential PET-OMat, screening and relaxations of candidate slabs, 3 runs (at most 96 atoms): from 22 s (1 face) to 3.4 min (12 faces) on 16 vCPUs, summing to 4.8 min.", "r²SCAN relaxation in a fixed cell, 9 runs (spin-polarised, cell with vacuum): from 1.7 min (32 atoms, 25 k-points, 4 steps) to 18 min (96 atoms, 10 k-points, 6 steps) on 16 vCPUs (AMD EPYC), summing to 57 min.", "r²SCAN single point, 13 runs (spin-polarised): from 28 s (8 atoms, 450 k-points) to 17 min (96 atoms, 18 k-points, cell with vacuum) on 16 vCPUs (AMD EPYC), summing to 61 min.", "r²SCAN single point, 5 runs (spin-polarised): from 15 s (8 atoms, 324 k-points) to 97 s (32 atoms, 9 k-points, cell with vacuum) on 4 vCPUs (AMD EPYC), summing to 3.8 min.", "r²SCAN single point with band energies, 3 runs (spin-polarised, cell with vacuum): from 3.4 min (48 atoms, 36 k-points, bands at 24 k-points) to 22 min (96 atoms, 18 k-points, bands at 22 k-points) on 16 vCPUs (AMD EPYC), summing to 30 min.", "r²SCAN single point with band energies, 2 runs (8 atoms, bands at 1 k-point, spin-polarised): 5 s (5×5×5 k-mesh) and 6 s (6×6×6 k-mesh) on 4 vCPUs (AMD EPYC).", "HSE06 single point with band energies (8 atoms, 5×5×5 k-mesh, bands at 5 k-points, spin-polarised): 2.3 min on 16 vCPUs (Intel Xeon).", "HSE06 single point, with its SCF unconverged, 2 runs (64 atoms, 6 k-points, spin-polarised, cell with vacuum): 23 to 34 min each on 32 vCPUs (Intel Xeon).", "HSE06 single point, 3 runs (spin-polarised, cell with vacuum): from 16 min (32 atoms, 9 k-points) to 56 min (24 atoms, 25 k-points) on 16 vCPUs (AMD EPYC), summing to 89 min.", "Together these used 96 vCPU-hours.", "These runs were for 4 cuts of its faces together."]}}